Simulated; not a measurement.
{"formula": "TbB2", "space_group": "P6/mmm", "property": "an error bar on a formation energy", "method": {"name": "BEEF-vdW's ensemble, starting from the crystal as relaxed in r²SCAN", "program": "VASP 6.6.1", "settings": {"compare": "elements"}, "run_in": "BEEF-vdW", "as_run": ["Energies in BEEF-vdW, by VASP. Each spread is one standard deviation over its ensemble of functionals, with the structures and densities held.", "The crystal was relaxed again in BEEF-vdW, and its volume stayed as it was."], "by_quantity": ["formation energy: BEEF-vdW, with its ensemble's spread"], "in_general": "The crystal, its elements and competing phases are relaxed in BEEF-vdW, a trained functional with an ensemble of variants (Wellendorff et al., 2012). Of our 124 nonmagnetic compounds, 65% had a measured enthalpy within one spread. BEEF-vdW's formation enthalpies were 0.18 eV per atom too shallow for insulators, 0.12 for carbides, nitrides and borides, and about right for intermetallics. The spread misses errors that all variants share, as in NiO. VASP gives the energies, their parts, forces and stresses, and ASE makes the ensemble's members from the parts. Our own scripts step the structures to their minima, take differences between phases, and work out the members' spread and shares.", "caveats": ["Our PAW files hold the 4f electrons of Tb in the core, as those of a trivalent ion, so its 4f moments and levels are left out unless a method treats that shell by name."]}, "notes": ["Energies in BEEF-vdW, by VASP. Each spread is one standard deviation over its ensemble of functionals, with the structures and densities held.", "It wasn't set against any competing phase."], "values": {"formation_energy_in_BEEF-vdW_in_eV_per_atom": -0.547, "spread_of_the_formation_energy_over_BEEF-vdW's_ensemble_in_eV_per_atom": 0.088}, "structure": {"cell": {"a": 3.302, "c": 3.904}, "sites": [["Tb", "1a", 0, 0, 0], ["B", "2d", "1/3", "2/3", 0.5]], "relaxed_in": "r²SCAN", "starting_structure": "a measured one from the Crystallography Open Database"}, "notes_on_the_results": {"notes": ["The crystal was relaxed again in BEEF-vdW, and its volume stayed as it was.", "Formation energy: −0.547 eV per atom, with a spread of 0.088, from hcp Tb (space group P6_3/mmc) and α-rhombohedral B (space group R-3m)."], "on_the_method": {"uncertainty_of_the_calculation": {"formation energy": "0.09 eV per atom"}}}, "run_times": {"this_calculation": ["VASP, BEEF-vdW single point (3 atoms, 180 k-points, light settings): 10 s on 16 vCPUs (AMD EPYC).", "The learned potential PET-OMat, finite-difference Hessian to precondition DFT's relaxation, 2 runs (3 atoms): 10 to 11 s each on 4 vCPUs (AMD EPYC).", "VASP, BEEF-vdW relaxation, 2 runs (3 atoms, 3 steps): 38 s (648 k-points) and 1.8 min (3,584 k-points) on 16 vCPUs (AMD EPYC).", "VASP, BEEF-vdW single point with its error ensemble, 3 runs: from 28 s (2 atoms, 2,250 k-points) to 36 s (12 atoms, 6×6×6 k-mesh) on 16 vCPUs (AMD EPYC), summing to 95 s.", "Together these used 68 vCPU-minutes."]}}